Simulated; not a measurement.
{"film": "amorphous Si₃N₄", "guest": "Ag", "charge": "+1", "method": "Plane-wave PAW DFT in our DFT code, at Γ, in fixed periodic cells with one added atom of the guest. Many starts were proposed by a learned potential, and r²SCAN found every structure here, with a cutoff of 330 eV, coarse grids and a held total spin. Energies are single points at those structures, with a free spin and the program's search for lower electronic states, in r²SCAN, r²SCAN+rVV10 and PBEsol at 570 eV, and in HSE06 and DD-PBE0 at 510 eV. (The cutoffs are smooth, and the program's warnings quote their upper ends, 10% higher.) Another method may prefer another site, spin or path than r²SCAN's. DD-PBE0 is PBE0 with 1/ε∞ of exact exchange, here 0.24. A full shell with a wide gap was tested for a magnetic state only in r²SCAN. There is no spin–orbit coupling, and no thermal or zero-point term. A cell's highest filled and lowest empty Kohn–Sham levels are given where they lie at the guest, shifted for its images, which can put them outside the gap.", "cells": "The film is modelled by 6 periodic cells, with no surface, which were chosen from 32 for a low energy, a wide gap and few dangling bonds. First learned NEP potentials quenched them from the melt at a median rate of about 20 K/ps and a chosen density, with springs against gas molecules, and the learned PET-MAD-S 1.6 annealed those. r²SCAN, in an earlier build of our DFT code, then aged each by keeping whichever of over 100 local disturbances lowered it, and r²SCAN+rVV10 relaxed it to zero stress. This record uses 4 of them.", "check_against_measurements": "This film and charge haven't been checked. In the method's main check, which it missed, singly charged ions' barriers in SiO₂ and As₂Se₃ were about a quarter too low. Six looser comparisons were from 56% too low to 31% too high, and four disputed or doubtful measurements were missed by factors of 2 to 9.", "known_errors": "Cells' barriers scatter by a median 21% of their mean. A missed chain leaves a barrier too high, and a missed site too low. Searched twice as hard from another seed, 11 barriers under 2.8 eV moved by a mean of 7% (37% at worst). Higher ones are usually too high: 11 moved by a mean of 12% (39% at worst), mostly downwards. The RPA, at r²SCAN's structures, differed from 113 full shells' barriers by a mean of 4%, and VASP's r²SCAN from 14 barriers by 1%. In cells four times as large, 9 barriers at charge +1 moved by a mean of 1.4%, and 3 other saddles weren't found again. Real films have rarer and deeper traps, and other defects, than a few small cells do.", "film_alone": {"atoms_in_a_cell": {"N": 64, "Si": 48}, "density_g_per_cm3": 3.08, "r²SCAN_permittivity_at_Γ_as_a_median_of_three_cells": {"static": 8.44, "optical": 4.11}, "gap_at_Γ_eV": {"r²SCAN": 3.44, "r²SCAN+rVV10": 3.4, "PBEsol": 2.91, "HSE06": 4.31, "DD-PBE0": 4.98}, "flaws_summed_over_these_cells": {"N with 4 bonds": 14, "N with 2 bonds": 8, "Si with 5 bonds": 6}}, "definitions": "A cell's barrier is the highest top on the lowest chain of hops found that takes the guest from its lowest site to a site at least 10 Å away, and counts from the lowest site. The search, in r²SCAN, pulled the guest from the low sites in many directions, ran elastic bands between some of them, converged the saddles that mattered, and relaxed to both sides of each. The other methods were run only at the first site and r²SCAN's one or two highest tops, so they can miss their own highest. It's that atom's own barrier, with no field and no other defect. The charge is the whole cell's, and the barrier has no correction for its images. The film's strain energy is that of its atoms as they stand, with the guest taken away, over the untouched film. Its lasting change compares the last site with the first, each emptied and relaxed. Two of the film's atoms count as bonded up to 0.33 Å over their covalent radii's sum, unless both are Si, Ge, B or P and they share two or more N, O or C neighbours. A bond is listed as broken or made only if their distance also changes by over 0.5 Å, and a metal's contacts with metals, Si or Ge aren't listed.", "this_charge's_mean_energy_over_the_stablest_at_mid-gap_eV": {"r²SCAN": 0.0, "HSE06": 0.0}, "mean_barrier_eV": {"r²SCAN": 3.59, "r²SCAN+rVV10": 3.62, "PBEsol": 3.21, "HSE06": 3.52, "DD-PBE0": 3.53}, "methods_spread_percent_of_r²SCAN's": 11, "methods_agree_on_the_cells'_order": true, "rates": {"about": "log₁₀ of the rate a second of such a move, from each method's mean barrier, with an assumed prefactor of 10¹³ a second, no field, and the film and the charge unchanged. An error of 0.2 eV is 1.5 powers of ten at 400 °C.", "100 °C": {"r²SCAN": -35.5, "r²SCAN+rVV10": -35.9, "PBEsol": -30.4, "HSE06": -34.5, "DD-PBE0": -34.7, "r²SCAN's_slowest_and_fastest_cells": [-46.3, -23.6]}, "400 °C": {"r²SCAN": -13.9, "r²SCAN+rVV10": -14.1, "PBEsol": -11.0, "HSE06": -13.4, "DD-PBE0": -13.4, "r²SCAN's_slowest_and_fastest_cells": [-19.9, -7.3]}}, "by_cell": {"cell 1": {"search": "6 paths that a learned potential proposed, 259 pulls and 13 bands met 51 sites and 32 converged saddles, in 8,059 force calls, of which the last 4,735 gained little or nothing.", "barrier_eV": {"r²SCAN": 2.96, "r²SCAN+rVV10": 3.02, "PBEsol": 2.54, "HSE06": 2.86, "DD-PBE0": 2.88, "RPA on r²SCAN's orbitals, at Γ only, with a screening cutoff of 400 eV": 3.01}, "r²SCAN": {"lowest_site": {"film's_bonds_changed": "none", "neighbours_Å": "N 2.50, N 2.57, N 2.65, N 2.67", "guest's_Bader_charge_e": 0.6, "cell's_moment_μB": 0, "film's_strain_energy_eV": 0.25, "atoms_within_3.6_Å_of_the_guest_xyz": "N 1.54 1.89 -0.52; N -1.62 -1.95 -0.42; N 2.14 -1.14 1.09; N -0.40 0.90 -2.48; N -1.42 2.32 -0.56; Si 1.20 1.49 -2.21; Si -0.52 -2.95 0.60; N -0.25 -2.23 2.14; N 0.45 2.39 1.98; Si -2.62 1.75 0.45; Si 1.24 -1.50 2.59; Si 2.42 -2.28 -0.21; N -3.39 0.17 0.14; N 0.77 -0.02 3.31; N 0.96 -3.28 -0.21; N 1.01 -1.28 -3.05; Si -3.05 -1.54 0.53; Si 1.23 3.18 0.64; Si -1.73 2.01 -2.28; N 2.67 0.55 -2.28"}, "highest_top": {"distance_from_the_lowest_site_Å": 9.3, "film's_bonds_changed_since_then": {"broken": {"Si–N": 4}, "made": {"Si–N": 4}}, "neighbours_Å": "N 1.98, N 2.08, Si 2.57, N 2.61, N 2.67, Si 2.92", "guest's_Bader_charge_e": 0.43, "cell's_moment_μB": 0, "highest_filled_level": {"over_the_film's_valence_edge_eV": -0.29, "share_on_the_guest": 0.21}, "film's_strain_energy_eV": 3.35, "atoms_within_3.6_Å_of_the_guest_xyz": "N -0.11 -0.63 -1.87; N -0.86 1.45 1.22; Si 2.38 0.72 -0.62; N 2.45 -0.87 0.13; Si -2.07 0.36 1.60; N -1.52 -1.44 1.64; N 1.72 2.20 -0.04; Si 0.38 2.58 1.09; Si -1.24 -2.62 0.27; Si -1.62 -1.15 -2.31; N -2.32 -1.85 -0.88; Si 1.82 -2.45 0.53; Si 0.77 0.11 -3.03; N 0.37 -3.13 -0.15; N 2.34 0.57 -2.41"}, "hops": [{"top_eV": 2.11, "neighbours_at_the_top_Å": "N 2.11, N 2.23, N 2.33, Si 2.41, N 2.47, N 2.64, Si 2.87", "next_site_eV": 0.23, "neighbours_there_Å": "N 2.13, N 2.26, N 2.37, N 2.49", "guest_moves_Å": 8.2, "film's_largest_move_Å": 0.1, "lesser_sites_passed": 2}, {"top_eV": 0.81, "neighbours_at_the_top_Å": "N 2.31, N 2.31, N 2.51, N 2.69", "next_site_eV": 0.56, "neighbours_there_Å": "N 2.31, N 2.40, N 2.51, N 2.73, N 2.76", "guest_moves_Å": 2.5, "film's_largest_move_Å": 0.8, "lesser_sites_passed": 1}, {"top_eV": 2.96, "neighbours_at_the_top_Å": "N 1.98, N 2.08, Si 2.57, N 2.61, N 2.67, Si 2.92", "next_site_eV": 1.8, "neighbours_there_Å": "N 2.17, N 2.33, N 2.33", "guest_moves_Å": 4.1, "film's_largest_move_Å": 1.0, "lesser_sites_passed": 2}], "film's_bonds_changed_at_the_end": {"broken": {"Si–N": 4}, "made": {"Si–N": 4}}, "lasting_change_in_the_film_eV": 0.69}}, "cell 2": {"search": "5 paths that a learned potential proposed, 396 pulls (39 of them drawing together atoms of the film that had lost a bond) and 16 bands met 61 sites and 28 converged saddles, in 10,349 force calls, of which the last 3,724 gained little or nothing.", "barrier_eV": {"r²SCAN": 2.71, "r²SCAN+rVV10": 2.71, "PBEsol": 2.48, "HSE06": 2.71, "DD-PBE0": 2.72}, "r²SCAN": {"lowest_site": {"film's_bonds_changed": {"broken": {"Si–N": 4}, "made": {"Si–N": 4}}, "neighbours_Å": "N 2.10, N 2.18, N 2.27, N 2.66", "guest's_Bader_charge_e": 0.51, "cell's_moment_μB": 0, "highest_filled_level": {"over_the_film's_valence_edge_eV": -0.15, "share_on_the_guest": 0.32}, "film's_strain_energy_eV": 0.65, "atoms_within_3.6_Å_of_the_guest_xyz": "N -0.71 -1.18 1.60; N -0.77 0.81 -1.87; N 2.26 -0.05 0.27; N 0.62 2.38 1.01; Si 2.18 1.60 0.94; Si 0.65 1.60 -2.30; N -1.76 -1.97 -1.12; Si -1.87 -0.59 -2.19; Si -0.54 2.15 2.30; Si -2.04 -0.54 2.45; Si -0.78 -2.88 1.26; N 0.42 -3.24 0.04; N -1.90 1.15 2.39; Si -0.36 -2.97 -1.46; Si 3.13 -0.02 -1.25; N 2.19 0.82 -2.43; Si -2.23 1.98 -1.65; N -2.62 2.20 0.00; Si 2.81 -1.34 1.52; N 1.78 -1.06 2.85; Si 0.08 -1.55 3.20; N 0.59 3.16 -1.61"}, "highest_top": {"distance_from_the_lowest_site_Å": 4.7, "film's_bonds_changed_since_then": "none", "neighbours_Å": "N 2.17, N 2.28, N 2.29, Si 2.44, Si 2.46, Si 2.55, N 2.65", "guest's_Bader_charge_e": 0.44, "cell's_moment_μB": 0, "film's_strain_energy_eV": 0.95, "atoms_within_3.6_Å_of_the_guest_xyz": "N 0.93 -0.65 -1.85; N -0.55 1.80 1.30; N 0.71 -0.71 2.06; Si -0.29 -1.96 1.41; Si -0.57 0.28 -2.37; Si -0.12 2.53 -0.28; N -0.22 1.89 -1.84; Si 0.34 0.89 2.53; N 0.66 -2.70 0.17; N -1.95 -1.75 0.97; N -2.13 -0.19 -1.86; Si 0.68 -2.39 -1.48; Si 2.50 0.27 -2.26; Si 2.48 -0.53 2.33; N 1.49 3.12 -0.23; N 2.03 1.27 2.62"}, "hops": [{"top_eV": 2.02, "neighbours_at_the_top_Å": "N 2.13, N 2.28, N 2.39, Si 2.57, N 2.60, Si 2.67", "next_site_eV": 1.49, "neighbours_there_Å": "N 2.13, N 2.22, N 2.26", "guest_moves_Å": 3.6, "film's_largest_move_Å": 0.1, "lesser_sites_passed": 1}, {"top_eV": 2.71, "neighbours_at_the_top_Å": "N 2.17, N 2.28, N 2.29, Si 2.44, Si 2.46, Si 2.55, N 2.65", "next_site_eV": 1.06, "neighbours_there_Å": "N 2.19, N 2.25, N 2.27, N 2.54, Si 2.60", "guest_moves_Å": 4.2, "film's_largest_move_Å": 0.1}, {"top_eV": 2.57, "neighbours_at_the_top_Å": "N 2.16, N 2.25, Si 2.40, N 2.43, Si 2.47, N 2.61, N 2.63", "next_site_eV": 0.0, "neighbours_there_Å": "N 2.10, N 2.18, N 2.27, N 2.66", "guest_moves_Å": 6.3, "film's_largest_move_Å": 0.1, "lesser_sites_passed": 1}], "film's_bonds_changed_at_the_end": "none", "lasting_change_in_the_film_eV": 0.0}}, "cell 3": {"search": "6 paths that a learned potential proposed, 243 pulls and 17 bands met 45 sites and 28 converged saddles, in 8,261 force calls, of which the last 4,608 gained little or nothing.", "barrier_eV": {"r²SCAN": 4.29, "r²SCAN+rVV10": 4.31, "PBEsol": 3.77, "HSE06": 4.19, "DD-PBE0": 4.21}, "r²SCAN": {"lowest_site": {"film's_bonds_changed": "none", "neighbours_Å": "N 2.18, N 2.29, N 2.67", "guest's_Bader_charge_e": 0.55, "cell's_moment_μB": 0, "highest_filled_level": {"over_the_film's_valence_edge_eV": -0.64, "share_on_the_guest": 0.17}, "film's_strain_energy_eV": 0.3, "atoms_within_3.6_Å_of_the_guest_xyz": "N 1.21 -1.12 1.42; N -0.90 -0.07 -2.10; N -2.50 -0.95 -0.07; Si -0.10 -1.35 2.38; N -1.05 0.10 2.57; Si 0.29 1.11 -2.58; N 1.21 -1.91 -2.01; N 1.63 1.75 -1.87; Si -0.39 -1.74 -2.47; Si -2.00 -2.47 -0.13; N -0.90 -2.82 1.44; N 2.95 1.49 0.25; Si -0.12 1.59 3.05; Si 1.94 2.73 0.96; N 1.52 1.98 2.49; Si 3.14 1.07 -1.39; N -1.29 -2.92 -1.65"}, "highest_top": {"distance_from_the_lowest_site_Å": 6.4, "film's_bonds_changed_since_then": "none", "neighbours_Å": "N 2.19, N 2.26, N 2.26, N 2.30, Si 2.38, N 2.42, Si 2.47, Si 2.60", "guest's_Bader_charge_e": 0.46, "cell's_moment_μB": 0, "film's_strain_energy_eV": 1.24, "atoms_within_3.6_Å_of_the_guest_xyz": "N 1.83 -1.13 -0.43; N 0.51 -0.22 2.19; N 0.15 2.20 0.52; N -0.85 -1.42 -1.60; Si -1.14 1.98 -0.67; N -2.31 0.61 -0.39; Si 2.00 -0.66 1.28; Si 0.55 -2.37 -0.90; Si 0.13 1.51 2.16; Si -2.35 -1.12 -0.74; N -0.45 1.57 -2.22; Si -0.76 -0.08 -2.83; N 0.11 -3.01 0.66; N -2.54 -2.06 0.68; N 3.16 0.57 1.42; Si 3.05 -0.64 -1.66"}, "hops": [{"top_eV": 4.1, "neighbours_at_the_top_Å": "N 2.09, N 2.16, Si 2.37, Si 2.45, N 2.55, N 2.55", "next_site_eV": 1.96, "neighbours_there_Å": "N 2.15, N 2.46, N 2.48, N 2.52, N 2.73", "guest_moves_Å": 5.6, "film's_largest_move_Å": 1.2, "lesser_sites_passed": 3}, {"top_eV": 2.34, "neighbours_at_the_top_Å": "N 2.17, N 2.37, N 2.43, N 2.55, Si 2.76", "next_site_eV": 1.95, "neighbours_there_Å": "N 2.24, N 2.31, N 2.40, N 2.53, Si 2.60", "guest_moves_Å": 0.2, "film's_largest_move_Å": 0.9}, {"top_eV": 2.31, "neighbours_at_the_top_Å": "N 2.21, N 2.29, N 2.39, Si 2.56, N 2.59", "next_site_eV": 1.26, "neighbours_there_Å": "N 2.21, N 2.26, N 2.40, Si 2.50, N 2.59", "guest_moves_Å": 0.1, "film's_largest_move_Å": 1.1}, {"top_eV": 4.29, "neighbours_at_the_top_Å": "N 2.19, N 2.26, N 2.26, N 2.30, Si 2.38, N 2.42, Si 2.47, Si 2.60", "next_site_eV": 2.54, "neighbours_there_Å": "N 2.09, N 2.23, N 2.27, Si 2.54, N 2.71, Si 2.72, N 2.74", "guest_moves_Å": 5.1, "film's_largest_move_Å": 0.2}, {"top_eV": 4.27, "neighbours_at_the_top_Å": "N 2.21, N 2.26, Si 2.31, Si 2.31, N 2.43, N 2.49, N 2.53, N 2.58, Si 2.58, N 2.62", "next_site_eV": 2.89, "neighbours_there_Å": "N 2.12, N 2.23, N 2.24, N 2.31, Si 2.56", "guest_moves_Å": 5.3, "film's_largest_move_Å": 0.2, "lesser_sites_passed": 3}], "film's_bonds_changed_at_the_end": "none", "lasting_change_in_the_film_eV": 0.0}}, "cell 4": {"search": "3 paths that a learned potential proposed, 191 pulls and 13 bands met 52 sites and 25 converged saddles, in 7,958 force calls, of which the last 4,808 gained little or nothing.", "barrier_eV": {"r²SCAN": 4.39, "r²SCAN+rVV10": 4.42, "PBEsol": 4.06, "HSE06": 4.32, "DD-PBE0": 4.34}, "r²SCAN": {"lowest_site": {"film's_bonds_changed": "none", "neighbours_Å": "N 2.16, N 2.19, N 2.48, N 2.58", "guest's_Bader_charge_e": 0.5, "cell's_moment_μB": 0, "highest_filled_level": {"over_the_film's_valence_edge_eV": -0.3, "share_on_the_guest": 0.32}, "film's_strain_energy_eV": 0.32, "atoms_within_3.6_Å_of_the_guest_xyz": "N -1.92 0.01 -0.98; N 1.58 1.02 1.11; N 0.30 -2.33 0.80; N 1.80 0.84 -1.65; Si 2.22 1.70 -0.21; Si 1.01 0.86 2.64; Si -2.85 0.81 0.34; N 0.49 -0.71 2.95; N 1.29 -1.86 -2.16; Si -2.04 -1.67 -1.71; Si 0.92 -2.92 -0.75; Si -1.79 1.29 -2.26; N -2.48 0.43 2.02; Si 1.26 -2.06 2.24; Si -1.36 -2.69 1.43; Si 2.50 -0.61 -2.15; N -2.24 2.39 0.73; N -0.36 2.17 -2.72; N -1.04 -3.07 -1.38; Si 1.34 2.34 -2.36"}, "highest_top": {"distance_from_the_lowest_site_Å": 6.9, "film's_bonds_changed_since_then": {"broken": {"Si–N": 1}, "made": {"Si–N": 1}}, "neighbours_Å": "N 2.24, N 2.26, Si 2.34, N 2.40, N 2.40, Si 2.45, Si 2.47, N 2.49, N 2.59, N 2.69", "guest's_Bader_charge_e": 0.49, "cell's_moment_μB": 0, "film's_strain_energy_eV": 1.67, "atoms_within_3.6_Å_of_the_guest_xyz": "N -1.81 -0.37 1.28; N -1.63 0.92 -1.27; Si 1.60 1.27 -1.13; N 2.35 0.41 0.28; N 0.80 -1.86 1.29; Si 1.67 -0.15 1.79; Si -1.12 -1.98 0.98; N 0.39 2.40 -0.55; N 0.88 0.27 -2.42; Si -2.65 0.18 -0.09; N -1.30 -2.28 -0.61; Si -0.82 0.56 -2.74; N 1.00 1.21 2.60; Si -1.11 2.51 -1.47; Si 1.84 -2.84 0.07"}, "hops": [{"top_eV": 2.53, "neighbours_at_the_top_Å": "N 2.21, N 2.28, N 2.31, N 2.40, Si 2.42, N 2.43, Si 2.59", "next_site_eV": 0.89, "neighbours_there_Å": "N 2.40, N 2.46, N 2.63, N 2.71", "guest_moves_Å": 4.8, "film's_largest_move_Å": 0.9, "lesser_sites_passed": 1}, {"top_eV": 1.21, "neighbours_at_the_top_Å": "N 2.13, N 2.18, N 2.34, N 2.69", "next_site_eV": 0.05, "neighbours_there_Å": "N 2.17, N 2.29, N 2.61, N 2.65", "guest_moves_Å": 3.5, "film's_largest_move_Å": 0.1}, {"top_eV": 1.61, "neighbours_at_the_top_Å": "N 2.06, N 2.07, N 2.50, N 2.71", "next_site_eV": 0.88, "neighbours_there_Å": "N 2.43, N 2.63, N 2.67, Si 2.96, Si 3.13", "guest_moves_Å": 4.4, "film's_largest_move_Å": 1.0, "lesser_sites_passed": 1}, {"top_eV": 1.93, "neighbours_at_the_top_Å": "N 2.46, N 2.47, N 2.65, Si 3.10", "next_site_eV": 1.15, "neighbours_there_Å": "N 2.46, N 2.47, N 2.49, Si 3.09", "guest_moves_Å": 0.7, "film's_largest_move_Å": 1.2}, {"top_eV": 4.39, "neighbours_at_the_top_Å": "N 2.24, N 2.26, Si 2.34, N 2.40, N 2.40, Si 2.45, Si 2.47, N 2.49, N 2.59, N 2.69", "next_site_eV": 1.09, "neighbours_there_Å": "N 2.12, N 2.13, N 2.29, N 2.55", "guest_moves_Å": 5.8, "film's_largest_move_Å": 0.5}, {"top_eV": 1.8, "neighbours_at_the_top_Å": "N 2.11, N 2.31, N 2.45, Si 2.48, N 2.60, N 2.74", "next_site_eV": 1.27, "neighbours_there_Å": "N 2.22, N 2.22, N 2.50, N 2.63, N 2.70, Si 2.87", "guest_moves_Å": 2.6, "film's_largest_move_Å": 0.3}], "film's_bonds_changed_at_the_end": {"broken": {"Si–N": 1}, "made": {"Si–N": 1}}, "lasting_change_in_the_film_eV": 0.58}}}, "doubts": ["Some of these results are doubtful; see the notes after them."], "notes_on_the_results": {"doubts": ["In cell 1 the guest leaves the film damaged, so a lower way probably exists, which may be a collective one.", "In cell 1 a clearly lower chain also goes 10 Å, but was followed only as far as a shallow site, so the barrier may be too high.", "At the lowest site in cell 2, the guest binds to or undoes a flaw of the cell's own (N with 2 bonds, N with 4 bonds), which may hold some of the charge, and may be rarer in a real film.", "At the lowest site in cell 3, the guest binds to or undoes a flaw of the cell's own (N with 2 bonds), which may hold some of the charge, and may be rarer in a real film.", "At the lowest site in cell 4, the guest binds to or undoes a flaw of the cell's own (N with 2 bonds), which may hold some of the charge, and may be rarer in a real film."]}, "run_times": ["further relaxations at one charge, in r²SCAN at the searches' cutoff, in our DFT code, 4 runs (113 atoms): 40 to 45 s each on one H100.", "a stretch of the search for hops, in r²SCAN at the searches' cutoff, in our DFT code, 8 runs (113 atoms): 278 to 701 s each on one H100.", "searches for saddles and their ends with a learned potential, and not DFT, 8 runs (113 atoms): 167 to 376 s each on one shared H100.", "saddles from proposed paths, in r²SCAN at the searches' cutoff, in our DFT code, 4 runs (113 atoms): 38 to 70 s each on one H100.", "bands that could complete a lower chain, in r²SCAN at the searches' cutoff, in our DFT code, 2 runs (113 atoms): 19 to 30 s each on one H100.", "single points in r²SCAN, with the search for lower states, in our DFT code, 13 runs (112 to 113 atoms): 58 to 349 s each on 8 vCPUs (AMD EPYC 9755).", "single points in r²SCAN, then r²SCAN+rVV10, then PBEsol, with the search for lower states, in our DFT code, 10 runs (113 atoms): 74 to 85 s each on 8 vCPUs (AMD EPYC 9755).", "single points in HSE06, then DD-PBE0, with the search for lower states, in our DFT code, 10 runs (113 atoms): 13 to 23 s each on one H100.", "relaxations of the film with the guest taken out, in r²SCAN at the searches' cutoff, in our DFT code, 4 runs (112 atoms): 98 to 142 s each on 4 vCPUs (AMD EPYC 9755).", "single point with r²SCAN, then the RPA, in our DFT code, 2 runs (113 atoms): 31 to 43 s each on one H100."]}